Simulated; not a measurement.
{"film": "amorphous In–Ga oxide (In:Ga = 1:2)", "defect": "one H in an oxygen vacancy", "method": "Plane-wave PAW DFT in VASP 6.6.1, with the potentials In_d, Ga_d_GW, Zn, O and H, at 450 eV, in a periodic amorphous cell of about 72 metal atoms, made self-consistent at the one k-point (¼, ¼, ¼). Each run begins with a rough one in PBEsol, which in a charged cell gives a BRMIX warning, as it starts from neutral atoms. Every run is a single point at a structure that r²SCAN relaxed in our DFT code, in a cell that a learned potential had quenched. A defect's structure is a minimum from a search about one site. It needn't be the lowest there, nor its charge the stable one. The cell has one defect for about 100 O, and a uniform background cancels any charge. Its O are matched to the perfect film's by the least movement, which also names any vacant site, and a distance from the defect is from the nearest of that site and its H. r²SCAN and LAK are meta-GGAs, and HSE06 is a screened hybrid. A shift is a core electron's binding energy, as XPS sees it, less its element's mean in the perfect cell. An initial-state shift has no hole, and is that of the depth of r²SCAN's 1s level, for the metals too. A shift with the hole comes from the cost in total energy of taking an electron from one atom's O 1s, In 3d, Ga 2p or Zn 2p shell and out of the cell, while the valence electrons relax, without spin, and the atoms and the other core electrons are held. That cost less the 1s level's depth is set against its mean over eight O, or two atoms of that metal, drawn at random from the perfect cell, and the difference is added to the initial-state shift. A defect's cell is aligned with the perfect one on the levels of the half of the atoms that lie furthest from the defect. The atoms described are any hydroxyl's O, the nearest metal to any H on metal and, where electrons are trapped, the nearby metal or pair of metals whose spheres gain most s electrons in r²SCAN. Beside an H, those must also match the metals that hold the electrons in our DFT code. If that leaves no O or no metal, the most changed one is added, which is that within 4 Å whose 1s level the defect moves most, up or down. In, Ga and Zn count as bonded to O within 2.65, 2.35 and 2.5 Å, and to H within 2.45, 2.2 and 2.25, and H to O within 1.3.", "film's_making": "The film is modelled by 8 cubic, periodic and stoichiometric cells of 180 atoms, with no surface and no hydrogen of their own. A learned potential cooled each from a melt, at 10 K/ps from 1,900 to 700 K, at no pressure. r²SCAN relaxed the cells to zero pressure, though a cube keeps a shear stress of about 1 GPa, and aged them: it put a vacancy (neutral, and +2) or a proton at each O, or a hydride beside each metal atom, relaxed, undid that and relaxed again, and kept any form that was over 0.04 eV lower with no O–O or metal–metal bond. A wider search can still find lower ones. A sputtered or ALD film isn't made so, and its structure may differ.", "known_errors": "An initial-state shift can have the wrong sign beside a defect: in our first 450 or so defects, r²SCAN's hole added 0.4 to 1.0 eV at a hydroxyl, and took 0.3 to 1.0 eV from a metal with trapped electrons, 0.2 ± 0.1 from a hydride's metal and 0.1 ± 0.2 from an O beside a vacancy. Beside a charged defect that was alone, with no free carriers, the shifts would be roughly 0.2 eV higher for each positive charge and lower for each negative one, which can be 100% of them, and that isn't added. The few drawn atoms leave the zero of the shifts with a hole unsure by about 0.04 eV, or 8% of a shift of 0.5 eV. In five defects' cells, a cutoff of 600 eV or four k-points moved r²SCAN's shifts by at most 0.01 eV, or 2% of their mean size. Between gases, such shifts were within about 5% of those of PySCF with all electrons, though each metal had only two or three gases. No larger cell was tried, and no second code has repeated a film.", "lab_check": "Against hydroxyls' measured O 1s shifts in eight crystalline hydroxides and oxyhydroxides, r²SCAN's were 14% (0.16 eV) off on average, mostly too small, which passes our bar of 25%. LAK's and HSE06's were 12% off. In amorphous InGaZnO₄, ZnGa₂O₄ and ZnAl₂O₄, seven separations of O 1s from a metal's line, less the same in that metal's own oxide, were 92% (0.23 eV) off in r²SCAN, which misses that bar, though the sources themselves scatter by 0.1 to 0.3 eV. The shifts of metal–metal bonds in GaSe and InSe had the right sign and were 33% too small, but are too few for a test. No shift at a vacancy or a hydride was checked.", "series": "XPS shifts: single H atoms in oxygen vacancies in amorphous In–Ga oxide (In:Ga = 1:2)", "cell": {"name": "cell 2, site 166", "atoms_with_no_defect": "In24 Ga48 O108", "side_Å": 13.1, "film's_density_g/cm³": 5.82}, "charge": "+1", "hydrogen_is": "H on metal", "metals_about_the_vacant_site_in_the_perfect_film": "Ga4", "atoms_within_4_Å_of_the_defect_or_described_below,_by_their_numbers_in_this_cell,_xyz_in_Å": "the vacant site: 0.28 -0.16 -0.01; H 179: 0.00 0.00 0.00; Ga 51: 0.72 1.51 0.38; Ga 56: -0.96 0.35 -1.51; Ga 48: 0.22 -1.21 1.88; Ga 55: 1.27 -1.90 -1.02; O 95: -0.54 -1.48 -1.68; O 103: 1.31 0.32 2.05; O 140: -0.25 2.08 -1.19; O 113: 0.89 -2.46 0.72; O 74: 2.45 1.44 -0.24; O 88: -1.59 -1.04 1.97; O 82: -2.69 0.34 -0.82; O 168: -0.20 2.37 1.69; O 118: 1.79 -0.43 -2.60; Ga 43: -2.85 -0.05 1.02; O 107: 3.10 -1.41 -0.41; Ga 42: 3.52 0.15 0.54; O 108: -0.97 0.76 -3.38; Ga 31: 0.85 1.71 3.25; In 12: 3.11 1.18 -2.29; O 143: 0.98 -1.93 3.45", "atoms": [{"line": "O 1s of atom 95", "is": "the most changed O within 4 Å", "neighbours_(and_how_many_O_each_metal_has)": "Ga at 1.83 Å (4 O), Ga at 1.89 Å (4 O), Ga at 1.97 Å (5 O)", "from_the_defect_Å": 2.29, "in_the_perfect_film": "Ga at 1.79 Å (4 O), Ga at 1.89 Å (5 O), Ga at 2.00 Å (6 O)", "moved_from_there_Å": 0.19, "initial-state_shift_in_r²SCAN_eV": 0.46, "of_which_the_change_from_the_perfect_film_eV": 0.63, "shift_with_the_hole_eV": {"r²SCAN": 0.53, "LAK": 0.55, "HSE06": 0.56}}, {"line": "Ga 2p of atom 51", "is": "the nearest metal to an H on metal", "neighbours": "O at 1.81, 1.84, 1.93 and 2.14 Å; H at 1.72 Å; nearest metal Ga at 2.78 Å", "from_the_defect_Å": 1.72, "in_the_perfect_film": "O at 1.81, 1.84, 1.88 and 1.89 Å; nearest metal Ga at 2.82 Å", "moved_from_there_Å": 0.17, "initial-state_shift_in_r²SCAN_eV": 0.11, "of_which_the_change_from_the_perfect_film_eV": 0.16, "shift_with_the_hole_eV": {"r²SCAN": 0.03, "LAK": -0.02, "HSE06": 0.03}}], "other_atoms_within_4_Å": {"columns": "the atom (and its neighbours), its distance from the defect in Å, its initial-state shift in r²SCAN, and the change in that from the perfect film, in eV", "rows": ["Ga 56 (4 O and 1 H, was 5 O) 1.82 0.48 0.42", "Ga 48 (4 O, was 5 O) 2.16 0.05 0.34", "Ga 55 (5 O, was 6 O) 2.24 0.29 0.41", "O 103 (Ga3, was InGa2) 2.35 0.19 0.15", "O 140 (Ga3) 2.41 0.20 0.11", "O 113 (Ga3) 2.49 -0.15 0.49", "O 74 (InGa2) 2.71 0.22 -0.16", "O 88 (Ga3) 2.73 0.27 0.22", "O 82 (InGa2) 2.84 0.83 0.22", "O 168 (InGa2) 2.91 -0.34 -0.17", "O 118 (In2Ga2) 3.02 -0.04 0.08", "Ga 43 (4 O) 3.03 0.29 0.13", "O 107 (InGa2) 3.11 -0.11 0.10", "Ga 42 (4 O) 3.30 -0.14 -0.18", "O 108 (Ga3) 3.60 0.62 0.13", "Ga 31 (5 O) 3.77 0.02 0.04", "In 12 (5 O) 3.88 -0.08 -0.04", "O 143 (InGa2) 3.94 0.40 0.56"]}, "initial-state_shifts_in_r²SCAN_of_the_cell's_107_O": {"mean_change_from_the_perfect_film_of_the_12_within_4_Å_eV": 0.2, "greatest_eV": {"here": 0.91, "at_the_same_sites_in_the_perfect_film": 0.82}, "number_over_+0.8_eV": {"here": 4, "at_the_same_sites_in_the_perfect_film": 1}}, "rough_addition_to_the_shifts_beside_the_defect_if_it_were_alone,_with_no_background_or_free_carriers,_as_a_point_charge_in_the_film's_calculated_static_permittivity_eV": 0.2, "mean_seconds_for_one_hole_on_16_vCPUs,_with_the_last_two_starting_from_r²SCAN's_orbitals": {"the start in PBEsol": 240, "r²SCAN": 420, "LAK": 612, "HSE06": 2644}, "run_times": ["r²SCAN ground state, with core levels and field gradients, in VASP, 2 runs (180 atoms): 758 to 780 s each on 16 vCPUs (AMD EPYC).", "single points with a core hole in r²SCAN, then LAK, then HSE06, in VASP, 2 runs (180 atoms): 3,513 to 4,327 s each on 16 vCPUs (AMD EPYC).", "LAK ground state, with core levels and field gradients, in VASP (180 atoms): 815 s on 16 vCPUs (AMD EPYC).", "HSE06 ground state, with core levels and field gradients, in VASP (180 atoms): 4,339 s on 16 vCPUs (AMD EPYC)."]}